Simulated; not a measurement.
{"formula": "Sc6Sb5As", "space_group": "C2/m", "property": "Bader charges", "method": {"name": "r²SCAN, with Bader's analysis of the density", "program": "our DFT code", "known_error": "In our tests on over 100 crystals, our DFT code's and VASP's mean charges of an element differed by 0.01 e in the median, and by about 0.3 e at most, in perchlorates, where our DFT code's match a calculation with all the electrons."}, "notes": ["A Bader charge is not an oxidation state: in a salt it's usually smaller, and in an alloy it also counts how the atoms share the space.", "Our own script averages the atoms' charges, and gives any maximum of the density on a bond between two like atoms of a non-metal or metalloid to those atoms.", "Electrons between the atoms, as in an electride, count as an atom's unless the density has a maximum there.", "The values leave out spin–orbit coupling."], "structure": {"cell": {"a": 7.125, "b": 12.324, "c": 7.126, "beta": 109.48}, "sites": [["Sc", "4i", 0.2623, 0, 0.7462], ["Sc", "8j", 0.2401, 0.3399, 0.7409], ["Sb", "2a", 0, 0, 0], ["Sb", "4g", 0, 0.3286, 0], ["Sb", "4h", 0, 0.1656, 0.5], ["As", "2d", 0, 0.5, 0.5]], "relaxed_in": "r²SCAN", "starting_structure": "a calculated one from the Alexandria database"}, "values": {"mean_charges_e": {"Sc": 1.6, "Sb": -1.57, "As": -1.75}, "mean_basin_volumes_Å3": {"Sc": 12.1, "Sb": 37.9, "As": 33.0}}, "ground_state": {"method": "r²SCAN", "program": "our DFT code", "energy_above_hull_meV_per_atom": 16, "magnetic_order": "none"}, "run_times": {"this_property": ["Our DFT code, r²SCAN single point with Bader charges (12 atoms, 288 k-points): 21 s on 16 vCPUs (AMD EPYC)."]}}